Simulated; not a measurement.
{"series": "CHCHCHCHCO* → CCHCHCHCO* + H*, on the clean faces of conductors", "what_changes": "the face", "about": "These values are gathered from the members' own records, and the series may have further members that aren't given here. A pair of members is compared in the methods that have both. The methods disagree on it if two put it in opposite orders, each by more than any stated margin, and it's otherwise too close to tell if one is within that margin. Signs are counted likewise. A percentage is null where the mean size is within the margin. Agreement between methods doesn't show that they're right.", "quantities": [{"quantity": "the reaction's energy, in eV", "methods_and_checks": ["Plane-wave PAW DFT. rev-vdW-DF2 made the structures and vibrations, from starts that learned potentials proposed, and r²SCAN+rVV10, optB88-vdW and RPBE are single points on those structures. optB88-vdW is close kin to rev-vdW-DF2, so their agreement shows little, and RPBE has no dispersion, so it binds large fragments too weakly. A star marks what is adsorbed. Each fragment is alone in its cell on a clean face, where a film that grows is crowded and rough. Energies are electronic, with no zero-point energy unless they say so. Against 9 binding energies of H, O and small molecules on Ru, Rh and Ir, derived from measurements, the mean absolute error was 0.33 eV (29% of the mean size) in rev-vdW-DF2, 0.49 (43%) in r²SCAN+rVV10, 0.33 (29%) in optB88-vdW and 0.29 (25%) in RPBE. In rev-vdW-DF2, all of them were too strong. RPBE's error is mostly that of NH₃ and two alkanes, which it binds too weakly or not at all. In rev-vdW-DF2, 7 differences between them of over 0.2 eV (0.61 on average) were 25% off, and 100% had the right sign. So rev-vdW-DF2 missed our pass mark (0.2 eV and 25%, with differences under 50% off and 85% right in sign). Trends between faces are barely tested. No measured case had a halogen, a precursor or a large ligand, or was on Mo or a compound."], "members": [{"member": "Co(0001)", "note": "CCHCHCHCO* changes the cell's moment by -3.4 μB in rev-vdW-DF2, but by -1.3 in r²SCAN+rVV10, so their magnetic states may differ.", "rev-vdW-DF2": -0.11, "r²SCAN+rVV10": -0.05, "optB88-vdW": -0.11, "RPBE": -0.08}, {"member": "Pt(111)", "rev-vdW-DF2": -0.04, "r²SCAN+rVV10": -0.19, "optB88-vdW": 0.05, "RPBE": 0.02}, {"member": "Rh(111)", "rev-vdW-DF2": 0.01, "r²SCAN+rVV10": -0.09, "optB88-vdW": 0.09, "RPBE": 0.07}], "agreement": {"margin": 0.05, "all methods but RPBE": {"on_each_member's_sign": {"agree": 0, "disagree": 1, "too_close_to_tell": 2}, "on_each_pair's_order": {"agree": 0, "disagree": 1, "too_close_to_tell": 2}}, "all methods": {"on_each_member's_sign": {"agree": 0, "disagree": 1, "too_close_to_tell": 2}, "on_each_pair's_order": {"agree": 0, "disagree": 1, "too_close_to_tell": 2}}, "r²SCAN+rVV10 against rev-vdW-DF2": {"on_each_member's_sign": {"agree": 0, "disagree": 0, "too_close_to_tell": 3}, "on_each_pair's_order": {"agree": 0, "disagree": 1, "too_close_to_tell": 2}, "mean_difference": -0.0633, "mean_absolute_difference_as_percent_of_the_mean_size": 193.8, "mean_absolute_difference_in_changes_between_members_as_percent_of_their_mean_size": 175.0}, "optB88-vdW against rev-vdW-DF2": {"on_each_member's_sign": {"agree": 1, "disagree": 0, "too_close_to_tell": 2}, "on_each_pair's_order": {"agree": 2, "disagree": 0, "too_close_to_tell": 1}, "mean_difference": 0.0567, "mean_absolute_difference_as_percent_of_the_mean_size": 106.2, "mean_absolute_difference_in_changes_between_members_as_percent_of_their_mean_size": 75.0}, "RPBE against rev-vdW-DF2": {"on_each_member's_sign": {"agree": 1, "disagree": 0, "too_close_to_tell": 2}, "on_each_pair's_order": {"agree": 2, "disagree": 0, "too_close_to_tell": 1}, "mean_difference": 0.05, "mean_absolute_difference_as_percent_of_the_mean_size": 93.8, "mean_absolute_difference_in_changes_between_members_as_percent_of_their_mean_size": 25.0}}}, {"quantity": "the barrier, as the rise from the reactants to the highest of them, the top and the products, in eV", "methods_and_checks": ["Plane-wave PAW DFT. rev-vdW-DF2 made the structures and vibrations, from starts that learned potentials proposed, and r²SCAN+rVV10, optB88-vdW and RPBE are single points on those structures. optB88-vdW is close kin to rev-vdW-DF2, so their agreement shows little, and RPBE has no dispersion, so it binds large fragments too weakly. A star marks what is adsorbed. Each fragment is alone in its cell on a clean face, where a film that grows is crowded and rough. Energies are electronic, with no zero-point energy unless they say so. Against 15 barriers of small molecules on Ru, Rh, Ir and NiAl, derived from measurements (three are those of functionals that match molecular beams, one of them RPBE), the mean absolute error was 0.41 eV (46% of the mean size) in rev-vdW-DF2, 0.50 (55%) in r²SCAN+rVV10, 0.35 (39%) in optB88-vdW and 0.16 (18%) in RPBE. On average rev-vdW-DF2 put the 7 from the gas 0.56 eV (77%) too low, the 5 splittings on the surface 0.29 eV (31%) too low and the 3 recombinations 0.28 eV (22%) too high. In rev-vdW-DF2, 29 differences between them of over 0.2 eV (0.87 on average) were 58% off, and 86% had the right sign. So rev-vdW-DF2 missed our pass mark (0.2 eV and 25%, with differences under 50% off and 85% right in sign). RPBE met it. Trends between faces are barely tested. No measured case had a halogen, a precursor or a large ligand, or was on Mo or a silicide."], "members": [{"member": "Co(0001)", "note": "CCHCHCHCO* changes the cell's moment by -3.4 μB in rev-vdW-DF2, but by -1.3 in r²SCAN+rVV10, so their magnetic states may differ.", "rev-vdW-DF2": 0.39, "r²SCAN+rVV10": 0.56, "optB88-vdW": 0.42, "RPBE": 0.45}, {"member": "Pt(111)", "rev-vdW-DF2": 0.58, "r²SCAN+rVV10": 0.48, "optB88-vdW": 0.68, "RPBE": 0.66}, {"member": "Rh(111)", "rev-vdW-DF2": 0.6, "r²SCAN+rVV10": 0.59, "optB88-vdW": 0.68, "RPBE": 0.63}], "agreement": {"margin": 0.05, "all methods but RPBE": {"on_each_member's_sign": {"agree": 3, "disagree": 0}, "on_each_pair's_order": {"agree": 0, "disagree": 1, "too_close_to_tell": 2}}, "all methods": {"on_each_member's_sign": {"agree": 3, "disagree": 0}, "on_each_pair's_order": {"agree": 0, "disagree": 1, "too_close_to_tell": 2}}, "r²SCAN+rVV10 against rev-vdW-DF2": {"on_each_member's_sign": {"agree": 3, "disagree": 0}, "on_each_pair's_order": {"agree": 0, "disagree": 1, "too_close_to_tell": 2}, "mean_difference": 0.02, "mean_absolute_difference_as_percent_of_the_mean_size": 17.8, "mean_absolute_difference_in_changes_between_members_as_percent_of_their_mean_size": 128.6}, "optB88-vdW against rev-vdW-DF2": {"on_each_member's_sign": {"agree": 3, "disagree": 0}, "on_each_pair's_order": {"agree": 2, "disagree": 0, "too_close_to_tell": 1}, "mean_difference": 0.07, "mean_absolute_difference_as_percent_of_the_mean_size": 13.4, "mean_absolute_difference_in_changes_between_members_as_percent_of_their_mean_size": 33.3}, "RPBE against rev-vdW-DF2": {"on_each_member's_sign": {"agree": 3, "disagree": 0}, "on_each_pair's_order": {"agree": 2, "disagree": 0, "too_close_to_tell": 1}, "mean_difference": 0.0567, "mean_absolute_difference_as_percent_of_the_mean_size": 10.8, "mean_absolute_difference_in_changes_between_members_as_percent_of_their_mean_size": 23.8}}}]}